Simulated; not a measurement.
{"fragment": "Al(C2H5)2Cp", "formula": "AlC9H15", "abbreviations": {"Cp": "cyclopentadienyl, C5H5"}, "face": "IrAl(110)", "about": "Part of a network of reactions for the thermal atomic layer deposition of IrAl on itself. The slab was cut from the crystal at rev-vdW-DF2's lattice (a = 3.006 Å), and is 6.5 Å thick, with its lowest 50% of atoms held and Al and Ir outermost. In rev-vdW-DF2 it had the lowest surface energy, by only 1 to 3%, of 8 endings of 5 low-index faces that aren't polar, each in its smallest cell, at chemical potentials midway between those of the film's equilibria with its two neighbouring solids. In rev-vdW-DF2's tests of this slab with Cl, CO and an adatom, a finer k-mesh than the energies' moved an energy of adsorption by up to 0.04 eV (2.2%), a wider cell (where the site was the same) by 0.02 eV (1.0%), and more held layers by 0.08 eV (4.1%), where the percentages are of those energies' mean size.", "method": "Plane-wave PAW DFT. rev-vdW-DF2 made the structures and vibrations, from starts that learned potentials proposed, and r²SCAN+rVV10, optB88-vdW and RPBE are single points on those structures. optB88-vdW is close kin to rev-vdW-DF2, so their agreement shows little, and RPBE has no dispersion, so it binds large fragments too weakly. A star marks what is adsorbed. Each fragment is alone in its cell on a clean face, where a film that grows is crowded and rough. Energies are electronic, with no zero-point energy unless they say so. The slab is Al56Ir56, with its lowest 56 atoms held, in a cell of 1.79 nm² by 25 Å, with a dipole correction. Its k-mesh is 2×2 shifted for structures and 2×2 shifted for energies, which are extrapolated from a Gaussian smearing of 0.2 eV. Each energy had a search for lower electronic states. rev-vdW-DF2's also tested for a magnet, and the other methods have spin only where it found one. Free molecules and solids were relaxed in rev-vdW-DF2 too, in cells and meshes of their own, and each method has one cutoff for them and the slab. Atoms count as bonded within 1.22 times the sum of their covalent radii plus 0.1 Å, and hollows of different stacking aren't told apart. Wavenumbers are with the slab held still, so by the reduced mass the stretch of a bond to one of its atoms is too low, by up to about half where that atom is much the lighter.", "search": "The learned potential PET-MAD relaxed 112 starts, which were made by docking it at random sites. It then tried 96 changes to the lowest. Another learned potential relaxed 144 more starts. DFT relaxed 2 of the proposed structures.", "known_errors": ["Against 9 binding energies of H, O and small molecules on Ru, Rh and Ir, derived from measurements, the mean absolute error was 0.33 eV (29% of the mean size) in rev-vdW-DF2, 0.49 (43%) in r²SCAN+rVV10, 0.33 (29%) in optB88-vdW and 0.29 (25%) in RPBE. In rev-vdW-DF2, all of them were too strong. RPBE's error is mostly that of NH₃ and two alkanes, which it binds too weakly or not at all. In rev-vdW-DF2, 7 differences between them of over 0.2 eV (0.61 on average) were 25% off, and 100% had the right sign. So rev-vdW-DF2 missed our pass mark (0.2 eV and 25%, with differences under 50% off and 85% right in sign). Trends between faces are barely tested. No measured case had a halogen, a precursor or a large ligand, or was on Mo or a compound.", "In all 26 whole reactions that were checked against tabulated enthalpies (of metal halides, carbonyls and RuO₄), all four methods put the way from the gaseous precursor to the film too far uphill, by a mean 1.6 to 1.9 eV a molecule (47% to 57% of the mean size). Their spread doesn't show this error, and how it's shared among the steps is unknown.", "A random 75 early fragments were searched again, about three times as hard and from another seed. In rev-vdW-DF2 that found a state over 0.1 eV lower (3% of a mean formation energy) in 6 of them, by at most 0.8 eV. The larger ones among them had had about 50 to 65 starts on PET-MAD, where later ones have 112."], "first_starts_that_became_something_else_on_PET-MAD": {"Al(C2H5)2* + (Cp)*": 19, "Al(C2H5)(Cp)* + C2H5*": 8, "Al(cyclo[CCHCHCHCH])(C2H5)2* + H*": 1, "Al(cyclo[CH(CH3)CHCHCHCHCH])(C2H5)* + H*": 1, "others": 2}, "adsorption_energy_eV": {"reaction": "Al(C2H5)2Cp(g) → Al(C2H5)2(Cp)*", "rev-vdW-DF2": -3.3, "r²SCAN+rVV10": -3.89, "optB88-vdW": -3.0, "RPBE": -1.17, "range": "2.72 eV, 96% of their mean size (0.89 eV without RPBE)", "signs": "agree"}, "formation_energy_eV": {"reaction": "Al(solid) + 9 CH4(g) → Al(C2H5)2(Cp)* + 10.5 H2(g)", "rev-vdW-DF2": 5.33, "r²SCAN+rVV10": 5.78, "optB88-vdW": 5.42, "RPBE": 8.58, "range": "3.25 eV, 52% of their mean size (0.45 eV without RPBE)", "signs": "agree"}, "desorption": {"about": "Whole, by detailed balance with an ideal gas, assuming that every collision sticks with no barrier, on 15 sites a nm². It may react sooner. The adsorbate's atoms vibrate harmonically on a rigid slab, with imaginary modes and those under 50 cm⁻¹ raised to that, which understates the entropy of what is loosely bound.", "°C": [200, 300, 400], "rev-vdW-DF2_zero_point_change_on_adsorbing_eV": 0.03, "free_energy_of_adsorption_at_10_Pa_eV": {"rev-vdW-DF2": [-1.6, -1.25, -0.9], "r²SCAN+rVV10": [-2.19, -1.84, -1.49], "optB88-vdW": [-1.3, -0.95, -0.6], "RPBE": [0.53, 0.88, 1.23]}, "log10_rate_constant_per_s": {"rev-vdW-DF2": [-13.3, -7.2, -3.0], "r²SCAN+rVV10": [-19.5, -12.4, -7.4], "optB88-vdW": [-10.1, -4.6, -0.8], "RPBE": [9.5, 11.5, 13.0], "range": [29.0, 23.9, 20.4], "range_without_RPBE": [9.4, 7.8, 6.6]}}, "in_rev-vdW-DF2": {"bonded": "Al to 1 Al and 2 Ir; C to 1 Ir (×5); C to 1 Al", "bonds_to_the_slab_Å": {"Al1–Ir(s)": [2.48, 2.66], "Al1–Al(s)": [2.59], "C9–Ir(s)": [2.24], "C16–Ir(s)": [2.23], "C18–Ir(s)": [2.21], "C20–Al(s)": [2.31], "C22–Ir(s)": [2.22], "C24–Ir(s)": [2.22]}, "own_bonds_Å": {"Al1–C2": 1.98, "C2–C5": 1.54, "Al1–C9": 2.41, "C9–C12": 1.53, "C16–C18": 1.45, "Al1–C20": 2.18, "C18–C20": 1.52, "C20–C22": 1.52, "C16–C24": 1.5, "C22–C24": 1.45}, "bader_charge_e": 0.05, "bader_charges_e": {"Al1": 2.15, "C2": -0.64, "C5": 0.03, "C9": -0.28, "C12": 0.03, "C16": -0.16, "C18": -0.13, "C20": -0.69, "C22": -0.13, "C24": -0.15}, "work_function_eV": {"clean": 5.18, "with_it": 4.5}, "d_band_centre_of_the_bonded_atoms_when_clean_eV": -1.7, "largest_move_of_a_slab_atom_Å": 0.25, "wavenumbers_cm-1": "58 67 95 113 119 152 160 168 210 222 230 243 257 269 276 292 324 391 400 409 546 585 595 620 635 738 751 857 858 869 903 911 916 929 938 955 960 965 976 994 1001 1034 1038 1151 1166 1184 1187 1215 1217 1251 1301 1322 1362 1365 1391 1417 1431 1437 1446 1453 2795 2842 2902 2905 2916 2916 2946 2955 2969 2976 2993 3051 3053 3062 3070", "poses_and_their_eV_above_it_on_the_structures_mesh": [["Al to 1 Al and 2 Ir; C to 1 Ir (×5); C to 1 Al", 0.0], ["Al to 1 Al and 2 Ir; C to 1 Ir (×5); C to 1 Al", 0.17]], "structure_Å": "Al1 0.00 0.00 1.88; C2 0.16 1.02 3.57; H3 -0.34 0.47 4.39; H4 -0.39 1.97 3.47; C5 1.62 1.31 3.94; H6 2.19 0.38 4.12; H7 2.14 1.86 3.14; H8 1.70 1.91 4.86; C9 -2.19 -0.96 2.18; H10 -2.77 -1.89 2.17; H11 -1.34 -1.27 2.84; C12 -3.00 0.11 2.92; H13 -2.58 1.12 2.86; H14 -3.10 -0.15 3.99; H15 -4.03 0.17 2.52; C16 2.96 -3.37 1.92; H17 3.87 -3.74 2.40; C18 2.56 -1.98 1.97; H19 3.21 -1.24 2.44; C20 1.06 -1.88 2.19; H21 0.90 -1.65 3.26; C22 0.58 -3.30 1.96; H23 -0.35 -3.62 2.44; C24 1.72 -4.20 1.92; H25 1.71 -5.18 2.41; Al(s) 0.75 -1.52 -0.08; Ir(s) 0.78 1.10 -0.21; Ir(s) -1.77 -0.66 0.01; Ir(s) 3.20 -2.45 -0.10; Ir(s) 0.79 -4.12 -0.10"}, "notes_on_the_results": {"doubts": ["It has a ring that lies on the slab, and holds its Al by only one carbon, so it's well on the way to splitting."]}, "run_times": ["a search for a fragment's poses with the learned potential PET-MAD (137 atoms): 1,346 s on 16 vCPUs (AMD EPYC).", "relaxations with a learned potential, and not DFT (137 atoms): 41 s on one shared H100.", "rev-vdW-DF2 relaxation of a slab, 3 runs (112 to 137 atoms): 81 to 257 s each on 16 vCPUs (AMD EPYC, Intel Xeon).", "rev-vdW-DF2 single point on a slab, with a search for lower electronic states, 3 runs (112 to 137 atoms): 57 to 543 s each on 16 vCPUs (AMD EPYC).", "r²SCAN+rVV10 single point on a slab, with a search for lower electronic states, 2 runs (112 to 137 atoms): 190 to 245 s each on 16 vCPUs (AMD EPYC).", "optB88-vdW single point on a slab, with a search for lower electronic states, 2 runs (112 to 137 atoms): 75 to 151 s each on 16 vCPUs (AMD EPYC, Intel Xeon).", "RPBE single point on a slab, with a search for lower electronic states, 2 runs (112 to 137 atoms): 50 to 87 s each on 16 vCPUs (AMD EPYC, Intel Xeon).", "rev-vdW-DF2 force constants of an adsorbate by finite differences in the DFT code, 5 runs (137 atoms): 1,071 to 2,273 s each on 16 vCPUs (AMD EPYC, Intel Xeon)."]}